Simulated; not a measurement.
{"formula": "Mg3Mn2Si4O14", "space_group": "C2/c", "property": "refractive index and optical absorption", "method": {"name": "r²SCAN+U by independent particles, moved to HSE06's gap, without excitons, local fields, phonons or spin–orbit coupling", "program": "dft", "known_error": "We have no test on magnets, and in our tests on 54 other crystals with direct gaps over 1.2 eV, it missed the refractive index measured below the gap by 3% on average."}, "notes": ["In a magnet one shift for all transitions is crude, and those within an ion's own shell, which colour many such crystals, are missing.", "The onsets share the error of HSE06's gap. In our tests on 44 magnetic insulators of 3d metals, HSE06 missed the measured gap, mostly an edge of absorption, by 0.7 eV on average, and was usually too wide.", "The remaining notes are on the crystal's structure and ground state.", "In our tests on oxides, the gap in r²SCAN with a U missed measured ones by 0.5 eV on average, and was about as often too wide as too narrow.", "r²SCAN+U can choose the wrong magnetic order, or give one to a crystal that really has none."], "caution": "The crystal's structure or ground state is in some doubt; see the notes after the results.", "structure": {"cell": {"a": 16.898, "b": 7.555, "c": 9.869, "beta": 124.35}, "sites": [["Mg", "4e", 0, 0.3918, 0.25], ["Mg", "8f", 0.1667, 0.0942, 0.3855], ["Mn", "4a", 0, 0, 0], ["Mn", "4e", 0, 0.7881, 0.25], ["Si", "8f", 0.1182, 0.3683, 0.1045], ["Si", "8f", 0.1847, 0.2638, 0.7032], ["O", "8f", 0.0467, 0.4102, 0.9107], ["O", "8f", 0.0707, 0.0409, 0.912], ["O", "8f", 0.0709, 0.2445, 0.1773], ["O", "8f", 0.1119, 0.1151, 0.6932], ["O", "8f", 0.1514, 0.4582, 0.7244], ["O", "8f", 0.1989, 0.2781, 0.5563], ["O", "8f", 0.2135, 0.2839, 0.1268]], "relaxed_in": "r²SCAN+U (U = 1.7 eV on Mn)", "starting_structure": "a calculated one from the Materials Project"}, "values": {"refractive_index_at_long_wavelengths": 1.71, "electronic_permittivity": 2.94, "refractive_index_at_589_nm": 1.74, "refractive_index_at_589_nm_by_polarisation": {"nearly perpendicular to the bc plane": 1.72, "along b": 1.72, "at 4° from c": 1.78}, "birefringence_at_long_wavelengths": 0.05, "birefringence_at_589_nm": 0.058, "abbe_number": 38, "onset_of_direct_absorption_at_1_per_μm_eV": 4.09, "onset_above_band_gap_eV": 0.15, "onset_of_direct_absorption_at_10_per_μm_eV": 5.13, "direct_absorption_at_589_nm_per_μm": 0, "efficiency_of_an_ideal_solar_cell_0.5_μm_thick_by_direct_absorption_percent": 0.0}, "ground_state": {"method": "r²SCAN+U", "program": "dft", "energy_above_hull_meV_per_atom": 76, "magnetic_order": "ferromagnetic", "kind_of_order_is_decided_in_this_method": false}, "notes_on_the_results": {"notes": ["Every transition is moved up by 1.57 eV, which makes the least direct gap 3.99 eV, as in HSE06. The band gap in HSE06 is 3.94 eV, and without phonons nothing is absorbed between the two.", "The transition across r²SCAN+U's least direct gap, at Γ, is forbidden or nearly so: its Kane energy 2|p|²/m is under 0.01 eV. The first transition at that point whose mean Kane energy is 1 eV or more lies 2.47 eV higher.", "Some polarisation reaches 1 per μm at 4.07 eV, and at 4.40 eV all of them do, a spread of 0.33 eV. The first polarisation lies along b and the last at 3° from a, 90° apart.", "Up to 11 eV, the mean ε₂, smoothed by 0.1 eV, has 6 peaks, of which the lowest in energy and the most prominent are 0.40 at 4.3 eV, 1.4 at 5.5 eV, 1.2 at 6.4 eV and 1.8 at 9.1 eV.", "The remaining notes are on the crystal's structure and ground state.", "The magnetic order is undecided, since the lowest states are too close to rank with confidence.", "The gap depends on the order: in r²SCAN+U and on the same k-points, another state, with opposed spins and no net moment, has a gap that is 0.05 eV wider."]}, "run_times": {"this_property": ["HSE06 single point with band energies (46 atoms, 16 k-points, bands at 3 k-points, spin-polarised): 44 s on 32 vCPUs (AMD EPYC).", "r²SCAN+U single point with independent-particle optics (46 atoms, 128 k-points, 308 bands, k·p interpolation between the k-points, spin-polarised): 4.5 min on 16 vCPUs (AMD EPYC).", "r²SCAN+U single point with independent-particle optics (46 atoms, 128 k-points, 1 k-point for the optics, 82 empty bands, spin-polarised): 2.4 min on 16 vCPUs (AMD EPYC).", "Together these used 2.2 vCPU-hours."]}}